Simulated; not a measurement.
{"series": "Ions by the loss of O from Ru(O)X3, in the gas", "what_changes": "the ligand X", "about": "These values are gathered from the members' own records, and the series may have further members that aren't given here. A pair of members is compared in the methods that have both. The methods disagree on it if two put it in opposite orders, each by more than any stated margin, and it's otherwise too close to tell if one is within that margin. Signs are counted likewise. A percentage is null where the mean size is within the margin. Agreement between methods doesn't show that they're right.", "quantities": [{"quantity": "the threshold at 0 K of dissociative attachment, with the electron on what is lost, in eV", "methods_and_checks": ["A threshold is the least energy that an electron has to bring for the parts at rest, with no barrier or resonance calculated, and a negative one means that the step gives out energy. Single points in PySCF, in a triple-zeta basis with diffuse functions (quadruple zeta for CCSD(T)), on ωB97X-D3(BJ) structures, with a shared spin–orbit shift and, unless the value is vertical, zero-point energy. A member may never have been made. Each ion has the lowest form that any start reached. Other isomers weren't searched for, and may lie lower. Thresholds of attachment aren't checked against measurements."], "members": [{"member": "e⁻ + RuOF3 → RuF3 + O⁻ (X = F)", "note": "ωB97M-V is 0.39 eV from CCSD(T) for this value, so the main value is unsure. CCSD(T) is unsure, since its triples move it by 0.80 eV for this value.", "ωB97M-V": 2.26, "PBE0-D3(BJ)": 2.45, "r²SCAN-D4": 2.97, "B2GP-PLYP-D3(BJ)": 2.89, "CCSD(T)": 2.65}, {"member": "e⁻ + RuOCl3 → RuCl3 + O⁻ (X = Cl)", "note": "ωB97M-V is 0.43 eV from CCSD(T) for this value, so the main value is unsure. CCSD(T) is unsure, since its triples move it by 0.74 eV for this value.", "ωB97M-V": 2.43, "PBE0-D3(BJ)": 2.64, "r²SCAN-D4": 3.02, "B2GP-PLYP-D3(BJ)": 3.21, "CCSD(T)": 2.86}, {"member": "e⁻ + RuOBr3 → RuBr3 + O⁻ (X = Br)", "note": "ωB97M-V is 0.44 eV from CCSD(T) for this value, so the main value is unsure. CCSD(T) is unsure, since its triples move it by 0.74 eV for this value.", "ωB97M-V": 2.51, "PBE0-D3(BJ)": 2.72, "r²SCAN-D4": 3.09, "B2GP-PLYP-D3(BJ)": 3.37, "CCSD(T)": 2.96}], "agreement": {"margin": 0.05, "all methods": {"on_each_member's_sign": {"agree": 3, "disagree": 0}, "on_each_pair's_order": {"agree": 2, "disagree": 0, "too_close_to_tell": 1}}, "PBE0-D3(BJ) against ωB97M-V": {"on_each_member's_sign": {"agree": 3, "disagree": 0}, "on_each_pair's_order": {"agree": 3, "disagree": 0}, "mean_difference": 0.203, "mean_absolute_difference_as_percent_of_the_mean_size": 8.5, "mean_absolute_difference_in_changes_between_members_as_percent_of_their_mean_size": 8.0}, "r²SCAN-D4 against ωB97M-V": {"on_each_member's_sign": {"agree": 3, "disagree": 0}, "on_each_pair's_order": {"agree": 2, "disagree": 0, "too_close_to_tell": 1}, "mean_difference": 0.627, "mean_absolute_difference_as_percent_of_the_mean_size": 26.1, "mean_absolute_difference_in_changes_between_members_as_percent_of_their_mean_size": 52.0}, "B2GP-PLYP-D3(BJ) against ωB97M-V": {"on_each_member's_sign": {"agree": 3, "disagree": 0}, "on_each_pair's_order": {"agree": 3, "disagree": 0}, "mean_difference": 0.757, "mean_absolute_difference_as_percent_of_the_mean_size": 31.5, "mean_absolute_difference_in_changes_between_members_as_percent_of_their_mean_size": 92.0}, "CCSD(T) against ωB97M-V": {"on_each_member's_sign": {"agree": 3, "disagree": 0}, "on_each_pair's_order": {"agree": 3, "disagree": 0}, "mean_difference": 0.423, "mean_absolute_difference_as_percent_of_the_mean_size": 17.6, "mean_absolute_difference_in_changes_between_members_as_percent_of_their_mean_size": 24.0}}}, {"quantity": "the threshold at 0 K of dissociative ionisation, in eV", "methods_and_checks": ["A threshold is the least energy that an electron has to bring for the parts at rest, with no barrier or resonance calculated, and a negative one means that the step gives out energy. Single points in PySCF, in a triple-zeta basis with diffuse functions (quadruple zeta for CCSD(T)), on ωB97X-D3(BJ) structures, with a shared spin–orbit shift and, unless the value is vertical, zero-point energy. A member may never have been made. Each ion has the lowest form that any start reached. Other isomers weren't searched for, and may lie lower. The check that follows covers only the members that are marked as within it. On 16 measured thresholds of dissociative ionisation (of halomethanes, three hydrides and three carbonyls), ωB97M-V is off by a mean of 0.25 eV (2.1%), which passes the limit of 3% that was set beforehand, as do its trends."], "members": [{"member": "e⁻ + RuOF3 → RuF3⁺ + O + 2 e⁻ (X = F)", "note": "The methods disagree on the spin of RuF3⁺: the quintet is lower in PBE0-D3(BJ) and r²SCAN-D4, by up to 0.10 eV. The relaxed RuF3⁺ is taken as the triplet in every method.", "ωB97M-V": 14.44, "PBE0-D3(BJ)": 14.43, "r²SCAN-D4": 14.79, "B2GP-PLYP-D3(BJ)": 14.85, "CCSD(T)": 14.74}, {"member": "e⁻ + RuOCl3 → RuCl3⁺ + O + 2 e⁻ (X = Cl)", "ωB97M-V": 13.6, "PBE0-D3(BJ)": 13.49, "r²SCAN-D4": 13.76, "B2GP-PLYP-D3(BJ)": 13.88, "CCSD(T)": 13.76}, {"member": "e⁻ + RuOBr3 → RuBr3⁺ + O + 2 e⁻ (X = Br)", "note": "The methods disagree on the spin of RuBr3⁺: the quintet is lower in PBE0-D3(BJ), by up to 0.02 eV. The relaxed RuBr3⁺ is taken as the triplet in every method.", "ωB97M-V": 13.28, "PBE0-D3(BJ)": 13.15, "r²SCAN-D4": 13.44, "B2GP-PLYP-D3(BJ)": 13.58, "CCSD(T)": 13.45}], "agreement": {"margin": 0.05, "all methods": {"on_each_member's_sign": {"agree": 3, "disagree": 0}, "on_each_pair's_order": {"agree": 3, "disagree": 0}}, "PBE0-D3(BJ) against ωB97M-V": {"on_each_member's_sign": {"agree": 3, "disagree": 0}, "on_each_pair's_order": {"agree": 3, "disagree": 0}, "mean_difference": -0.0833, "mean_absolute_difference_as_percent_of_the_mean_size": 0.6, "mean_absolute_difference_in_changes_between_members_as_percent_of_their_mean_size": 10.3}, "r²SCAN-D4 against ωB97M-V": {"on_each_member's_sign": {"agree": 3, "disagree": 0}, "on_each_pair's_order": {"agree": 3, "disagree": 0}, "mean_difference": 0.223, "mean_absolute_difference_as_percent_of_the_mean_size": 1.6, "mean_absolute_difference_in_changes_between_members_as_percent_of_their_mean_size": 16.4}, "B2GP-PLYP-D3(BJ) against ωB97M-V": {"on_each_member's_sign": {"agree": 3, "disagree": 0}, "on_each_pair's_order": {"agree": 3, "disagree": 0}, "mean_difference": 0.33, "mean_absolute_difference_as_percent_of_the_mean_size": 2.4, "mean_absolute_difference_in_changes_between_members_as_percent_of_their_mean_size": 11.2}, "CCSD(T) against ωB97M-V": {"on_each_member's_sign": {"agree": 3, "disagree": 0}, "on_each_pair's_order": {"agree": 3, "disagree": 0}, "mean_difference": 0.21, "mean_absolute_difference_as_percent_of_the_mean_size": 1.5, "mean_absolute_difference_in_changes_between_members_as_percent_of_their_mean_size": 12.1}}}, {"quantity": "the threshold at 0 K of dissociative attachment, with the electron on what remains, in eV", "methods_and_checks": ["A threshold is the least energy that an electron has to bring for the parts at rest, with no barrier or resonance calculated, and a negative one means that the step gives out energy. Single points in PySCF, in a triple-zeta basis with diffuse functions (quadruple zeta for CCSD(T)), on ωB97X-D3(BJ) structures, with a shared spin–orbit shift and, unless the value is vertical, zero-point energy. A member may never have been made. Each ion has the lowest form that any start reached. Other isomers weren't searched for, and may lie lower. Thresholds of attachment aren't checked against measurements."], "members": [{"member": "e⁻ + RuOF3 → RuF3⁻ + O (X = F)", "note": "CCSD(T) is unsure, since its triples move it by 1.16 eV for this value.", "ωB97M-V": 0.74, "PBE0-D3(BJ)": 1.03, "r²SCAN-D4": 1.79, "B2GP-PLYP-D3(BJ)": 1.25, "CCSD(T)": 0.93}, {"member": "e⁻ + RuOCl3 → RuCl3⁻ + O (X = Cl)", "note": "ωB97M-V is 0.40 eV from CCSD(T) for this value, so the main value is unsure. CCSD(T) is unsure, since its triples move it by 1.26 eV for this value.", "ωB97M-V": 0.03, "PBE0-D3(BJ)": 0.42, "r²SCAN-D4": 1.13, "B2GP-PLYP-D3(BJ)": 0.92, "CCSD(T)": 0.43}, {"member": "e⁻ + RuOBr3 → RuBr3⁻ + O (X = Br)", "note": "ωB97M-V is 0.46 eV from CCSD(T) for this value, so the main value is unsure. CCSD(T) is unsure, since its triples move it by 1.28 eV for this value.", "ωB97M-V": 0.03, "PBE0-D3(BJ)": 0.43, "r²SCAN-D4": 1.14, "B2GP-PLYP-D3(BJ)": 1.09, "CCSD(T)": 0.49}], "agreement": {"margin": 0.05, "all methods": {"on_each_member's_sign": {"agree": 1, "disagree": 0, "too_close_to_tell": 2}, "on_each_pair's_order": {"agree": 2, "disagree": 0, "too_close_to_tell": 1}}, "PBE0-D3(BJ) against ωB97M-V": {"on_each_member's_sign": {"agree": 1, "disagree": 0, "too_close_to_tell": 2}, "on_each_pair's_order": {"agree": 2, "disagree": 0, "too_close_to_tell": 1}, "mean_difference": 0.36, "mean_absolute_difference_as_percent_of_the_mean_size": 135.0, "mean_absolute_difference_in_changes_between_members_as_percent_of_their_mean_size": 15.5}, "r²SCAN-D4 against ωB97M-V": {"on_each_member's_sign": {"agree": 1, "disagree": 0, "too_close_to_tell": 2}, "on_each_pair's_order": {"agree": 2, "disagree": 0, "too_close_to_tell": 1}, "mean_difference": 1.09, "mean_absolute_difference_as_percent_of_the_mean_size": 407.5, "mean_absolute_difference_in_changes_between_members_as_percent_of_their_mean_size": 8.5}, "B2GP-PLYP-D3(BJ) against ωB97M-V": {"on_each_member's_sign": {"agree": 1, "disagree": 0, "too_close_to_tell": 2}, "on_each_pair's_order": {"agree": 2, "disagree": 0, "too_close_to_tell": 1}, "mean_difference": 0.82, "mean_absolute_difference_as_percent_of_the_mean_size": 307.5, "mean_absolute_difference_in_changes_between_members_as_percent_of_their_mean_size": 77.5}, "CCSD(T) against ωB97M-V": {"on_each_member's_sign": {"agree": 1, "disagree": 0, "too_close_to_tell": 2}, "on_each_pair's_order": {"agree": 2, "disagree": 0, "too_close_to_tell": 1}, "mean_difference": 0.35, "mean_absolute_difference_as_percent_of_the_mean_size": 131.2, "mean_absolute_difference_in_changes_between_members_as_percent_of_their_mean_size": 38.0}}}]}